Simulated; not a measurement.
{"formula": "V4CP2", "space_group": "P-62m", "property": "relaxed structure and formation energy", "method": {"name": "r²SCAN", "program": "dft", "known_error": "On magnetic metals in our tests, it missed measured formation enthalpies by 0.08 eV per atom and volumes by 2% on average. Its competing phases and elements may have used any of our builds. Put on one zero, their energies agreed within 0.13 meV per atom in nine of ten, but about one magnetic run in fifty ended in another state."}, "notes": ["A learned potential took the relaxation's first steps, and DFT finished it. No distortion of lower symmetry was looked for, except any that an order of spins or orbitals brings, so the crystal may be unstable against one.", "The hull is built from a list of measured and predicted phases of these elements, in the same method. Most of those were relaxed by a learned potential and then loosely by DFT, which in a few left the potential's cell as it was.", "In our tests the cohesive energies of 22 transition metals missed by 0.4 eV per atom on average, and a compound carries its elements' errors in proportion.", "The states at the Fermi level are averaged over about 0.1 eV.", "A label such as V1 counts that element's sites, in the structure's order.", "The formation energy is relative to bcc V, graphite and black P (measured enthalpies usually start from red P or else from white P, which lies higher).", "Our list of phases has no other structure of this formula, so none was compared."], "caution": "Some of these results are doubtful; see the notes after them.", "structure": {"cell": {"a": 9.488, "c": 3.15}, "sites": [["V", "3f", 0.186, 0, 0], ["V", "3f", 0.4665, 0, 0], ["V", "6k", 0.2077, 0.7559, 0.5], ["C", "3g", 0.3304, 0, 0.5], ["P", "1b", 0, 0, 0.5], ["P", "2c", "1/3", "2/3", 0], ["P", "3f", 0.7175, 0, 0]], "relaxed_in": "r²SCAN", "before_relaxation": {"source": "a calculated one from the Materials Project", "space_group": "P-62m", "cell": {"a": 9.501, "c": 3.15}, "sites": [["V", "3f", 0.1859, 0, 0], ["V", "3f", 0.4668, 0, 0], ["V", "6k", 0.207, 0.7555, 0.5], ["C", "3g", 0.3305, 0, 0.5], ["P", "1b", 0, 0, 0.5], ["P", "2c", "1/3", "2/3", 0], ["P", "3f", 0.7179, 0, 0]]}}, "values": {"formation_energy_eV_per_atom": -0.853, "energy_above_hull_meV_per_atom": 0, "cohesive_energy_eV_per_atom": 5.58, "band_gap_eV": 0.0, "states_at_fermi_level_per_eV_per_atom": 0.69, "unenhanced_sommerfeld_coefficient_mJ_per_K2_per_mol_of_atoms": 1.62, "density_g_per_cm3": 5.63, "volume_Å3_per_atom": 11.7, "magnetic_order": "ferromagnetic", "kind_of_order_is_decided_in_this_method": false, "net_moment_μB_per_formula_unit": 0.23, "dimensions_of_bonding": 3, "is_polar": false, "nearest_neighbours_Å": {"V–C": 2.01, "V–P": 2.36}, "neighbours": {"V1": "2 C at 2.09 Å (98° apart), 4 P (2 at 2.36 and 2 at 2.37 Å) and 9 V at 2.66 to 3.15 Å [VC₂P₄ octahedron, angles 82 to 98°]", "V2": "2 C at 2.04 Å (101° apart), 3 P (1 at 2.38 and 2 at 2.76 Å) and 11 V at 2.66 to 3.15 Å", "V3": "1 C at 2.01 Å, 4 P (2 at 2.37 and 2 at 2.40 Å) and 10 V at 2.86 to 3.15 Å", "C": "6 V (2 at 2.01, 2 at 2.04 and 2 at 2.09 Å)", "P1": "6 V at 2.37 Å", "P2": "9 V (6 at 2.37 and 3 at 2.76 Å)", "P3": "7 V (2 at 2.36, 1 at 2.38 and 4 at 2.40 Å)"}, "lowest_mixture_of_other_formulas": [{"formula": "V4P3", "space_group": "Cmcm", "share_of_atoms": 0.556, "formation_energy_eV_per_atom": -0.933, "structure_is_from": "the Materials Project"}, {"formula": "V6C5", "space_group": "P3_112", "share_of_atoms": 0.291, "formation_energy_eV_per_atom": -0.662, "structure_is_from": "the Materials Project"}, {"formula": "V18C2P9", "space_group": "Pmma", "share_of_atoms": 0.153, "formation_energy_eV_per_atom": -0.889, "structure_is_from": "the Materials Project"}], "energy_above_that_mixture_meV_per_atom": -6}, "notes_on_the_results": {"notes": ["Through its 2 C and 4 P, V1 shares faces with 2 V, edges with 7 V, and corners with 12 V (V–C/P–V 131 to 178°). Through its 2 C and 3 P, V2 shares edges with 9 V, and corners with 14 V (V–C/P–V 101 to 178°). Through its 1 C and 4 P, V3 shares edges with 11 V, and corners with 11 V (V–C/P–V 131 to 180°).", "The relaxed crystal is itself among the listed phases, one from the Materials Project, and the Materials Project or the COD lists a sample in its space group.", "The magnetic order is undecided, since the lowest states are too close to rank with confidence. DFT often gives a metal weak moments that the real one lacks, so this one's may not be real."]}, "run_times": {"relaxation_and_ground_state": ["The learned potential PET-OMat, first guess at the structure, which DFT may not use (21 atoms): 8 s on 4 vCPUs (Intel Xeon).", "r²SCAN single point, 3 runs (21 atoms): from 34 s (325 k-points, light settings) to 52 s (72 k-points, spin-polarised) on 4 vCPUs (AMD EPYC), summing to 2.0 min.", "r²SCAN single point, 10 runs: from 15 s (21 atoms, 432 k-points) to 75 s (21 atoms, 325 k-points, spin-polarised, light settings) on 16 vCPUs (AMD EPYC), summing to 6.4 min.", "r²SCAN relaxation (21 atoms, 192 k-points, 6 steps): 20 s on 16 vCPUs (AMD EPYC).", "r²SCAN single point with band energies (21 atoms, 432 k-points, bands at 112 k-points, spin-polarised): 90 s on 16 vCPUs (AMD EPYC).", "Together these used 2.3 vCPU-hours."]}}